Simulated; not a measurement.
{"formula": "La5RuTe2", "space_group": "Pbam", "property": "surface energy and work function", "of": {"face": "(0 1 0)", "termination": "La, with Te at 0.21 Å beneath it as cut"}, "method": {"name": "r²SCAN+rVV10 on a slab", "program": "dft", "known_error": "In our r²SCAN tests, work functions were 0.2 eV too low on average and up to 0.7 (37 faces of 16 crystals), and five elements' mean surface energies within 21% of measurement; compounds' are untested."}, "notes": ["The surface stress is rough: in our test on one face of a metal, it went from 0.8 to 1.9 N/m with the mesh and the thickness.", "The cut breaks 15.6 La–Te (3.35 to 3.50 Å) and 5.2 La–La (4.04 Å) bonds per nm², for the two new faces together.", "The slab is bare and stoichiometric. A learned potential (PET-OMat) chose its cut and starting positions, from which r²SCAN+rVV10 relaxed it. A reconstruction may have been missed, and no other thickness was tried.", "The values leave out spin–orbit coupling."], "structure": {"cell": {"a": 8.271, "b": 12.759, "c": 4.646}, "sites": [["La", "2a", 0, 0, 0], ["La", "4g", 0.1214, 0.307, 0], ["La", "4h", 0.2014, 0.559, 0.5], ["Ru", "2c", 0, 0.5, 0], ["Te", "4h", 0.0895, 0.8232, 0.5]], "relaxed_in": "r²SCAN+rVV10", "starting_structure": "a guess, made by putting other elements into another crystal's structure, and relaxing or resizing it with learned potentials", "slab": {"atoms": 16, "thickness_A": 12.8, "surface_cell": {"a": 4.65, "b": 8.27, "gamma": 90.0}}}, "values": {"surface_energy_J_per_m2": 0.84, "work_function_eV": 2.8, "tensile_surface_stress_averaged_over_directions_N_per_m": 0.1, "outer_atoms_move_out_from_slab_middle_A": {"La": -0.09}}, "ground_state": {"method": "r²SCAN+rVV10", "program": "dft", "energy_above_hull_meV_per_atom": 0, "magnetic_order": "none"}, "run_times": {"this_property": ["The learned potential PET-OMat, first guess at the structure, which DFT may not use (16 atoms): 7 s on 4 vCPUs (AMD EPYC).", "The learned potential PET-OMat, screening and relaxations of candidate slabs, 3 runs (at most 112 atoms): from 36 s (1 face) to 6.7 min (14 faces) on 16 vCPUs (AMD EPYC), summing to 8.6 min.", "r²SCAN+rVV10 relaxation in a fixed cell, 4 runs (cell with vacuum): from 69 s (32 atoms, 24 k-points, 7 steps) to 8.4 min (64 atoms, 16 k-points, 7 steps) on 16 vCPUs, summing to 13 min.", "r²SCAN+rVV10 single point, 8 runs: from 43 s (16 atoms, 480 k-points) to 11 min (64 atoms, 24 k-points, cell with vacuum) on 16 vCPUs, summing to 22 min.", "Together these used 12 vCPU-hours.", "These runs were for 4 cuts of its faces together."]}}